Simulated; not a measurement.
{"subject": "A step of wet etching: the Sc–O bond of ScCl₂(H₂O)–OSc(OH)₂(H₂O), attacked in water by HF with H₃O⁺, with 3 further water molecules", "context": "The cluster is a free molecule that stands for one site of Sc₂O₃, with no lattice to hold it. A metal starts with at most four neighbours here, fewer than it has in many solids, and so may react far more easily than its film. Its levels include its uptake of water, which is taken to be fast, so they aren't like for like with a nonmetal's. It can take up only the case's own few waters, which it shares with any second metal, so it may still have too few. The etchant is met in acidified HF. Clusters and etchants are crossed systematically, so this needn't be a workable etch, and one step's rate isn't a film's etch rate.", "cluster_smiles": "[OH][Sc]([OH])(<-[OH2])[O:2][Sc:1](<-[OH2])([Cl])[Cl]", "etchant_smiles": "[FH:3].[OH3+]", "numbered_atoms": "1 is the centre, 2 leaves it, and 3 or an atom like it attacks. Protons on N, O, S and halogens are free to move, so the names are of the starting forms.", "total_charge": 1, "method": {"search": "A learned potential (OrbMol-v2), with a correction for the solvent that we fitted to DFT, searched at random for the complexes, intermediates and saddles, with protons passing directly or by way of the other molecules. It kept only paths on which the named etchant breaks the named bond, though a water may bind the centre too, and which leave the cluster's other bonds whole. So an attack by another of the molecules, on another bond or on a capping group may be faster. It also left out structures with a further bridge to a metal, which can be much lower. Most of that search ran on a quicker network that we taught to copy the potential, which then refined the lowest. A second search tried more of the waters on each metal, and other ways of sharing them and their protons, at the minima and saddles of the likelier paths, and a third did so again at those that then seemed to decide the barrier. DFT converged those that seemed clearly lower, and ωB97M-V chose among them. B3LYP-D4 binds each of a metal's ligands about 10 kJ/mol more weakly than ωB97M-V. That, and its liking for H₃O⁺, were then allowed for in choosing those forms, the paths and the side wells. All structures are closed shells, so no path by way of radicals, or of the solid's own electrons and holes, was searched.", "structures_and_vibrations": "B3LYP-D4 in PySCF, in a C-PCM continuum of water with SMD's radii (but at least 2 Å for metals), then converged the lowest candidates, followed each saddle downhill to both its ends by relaxations in short steps, and gave the vibrations, by differences of its forces. Its basis is def2-SVP on H to F, and def2-TZVP on heavier atoms without the main groups' f functions, with diffuse functions on N, chalcogens and halogens. Every structure, vibration and energy here is from DFT or beyond. ", "energies": "Final energies are single points by PySCF, in the def2-TZVPD basis with density fitting, in SMD's continuum of water at 25 °C, with SMD18's radii for Br and I and at least 2 Å for each metal. Elements past Kr have def2's scalar-relativistic core potentials, and there is no other relativity, no spin–orbit coupling and no counterpoise correction. The second continuum is C-PCM, with 1.2 times the van der Waals radii (1.32 Å for H, and at least 2.4 Å for metals) and no surface tensions. The values in a vacuum are on the same structures. There most ions with two or more negative charges don't bind their last electrons, which only the basis holds in. CCSD(T) is a composite estimate of its basis limit in a vacuum, with ωB97M-V's solvation energy added: Hartree–Fock in quadruple zeta, MP2's correlation extrapolated from triple and quadruple zeta (both by PySCF), and Psi4's DLPNO-CCSD(T) less its local MP2 in triple zeta, with its normal cut-offs, but for a tight one on pairs and looser ones on triples. The bases are jun-cc-pV(n+d)Z for H, B to F and Al to Cl, cc-pwCVnZ for the d block, and aug-cc-pwCVnZ less its highest diffuse shell for the heavier p block, with core potentials from Cu on. The d block's outer cores and the heavier p block's d shells are correlated, and other cores are frozen. On 14 small reactions of ours, the local approximation was 0.014 eV (0.6% of their mean size) from canonical CCSD(T) on average, and at most 0.04 eV (3%), and bound every complex a little too weakly.", "charges_and_bond_orders": "Charges, Wiberg's bond orders (both in intrinsic atomic orbitals) and frontier levels are ωB97M-V's in SMD. Atoms are numbered by their lines in that point's own structure, and angles are in degrees.", "free_energies": "A free energy adds to each method's energy the zero-point and thermal terms of a rigid rotor and harmonic oscillator, with Grimme's free-rotor entropy for soft modes, at 1 mol/L. Each state is the lowest arrangement that was found for it, with no symmetry number or entropy of conformers, so values are for one bond. Changes of conformer and of hydrogen bonds, the moves of protons away from an intermediate's centre or within the reactants' and products' complexes, and a metal's uptake of water are all taken to be fast.", "barriers_and_rates": "The barrier is the largest rise in free energy along the path, from the separate reactants, their complex, or any intermediate that is reached before that rise's top. B3LYP-D4, with estimated thermal terms, judges which minima off the path are so reached. But where such a minimum seemed deep enough to raise the barrier, and its way in lay within about 30 kJ/mol of that top, ωB97M-V at 25 °C settles it for all methods. Every method's barrier is along the path that is lowest by ωB97M-V, which needn't be its own lowest. Rates are Eyring's, with no tunnelling or recrossing. The continuum is that of pure water at 25 °C at every temperature, which is a rough stand-in for a hot or concentrated bath, and its own entropy is counted in the energy. Bringing molecules together costs a gas's entropy here, so a barrier from the separate reactants probably grows too fast with temperature, by roughly 15 kJ/mol in 100 K, and these rates give no reliable activation energy."}, "known_errors": "These calculations missed their check against measurements, in every method. On 31 measured rates of molecules in water, ωB97M-V's barriers are 13 kJ/mol (17%) off on average, which is over a hundredfold in rate. It orders 49 of 53 clearly different pairs of molecules' rates rightly, but its differences are about as far off as the measured ones are large. Against 19 etch rates of Si, Ge and their compounds, each taken as one site's barrier, it's 27 kJ/mol (30%) off, and orders only 16 of 21 clear pairs rightly, so it doesn't predict selectivities. Its 22 activation energies are 30 kJ/mol (51%) too low on average. No molecule tested an oxidation, fluoride's attack on Si, or any bond of Si or Ge but Si–O, and nothing tested HfO₂, ZrO₂, a low-k film or any III–V compound but AlN. For metals, ωB97M-V's barriers are 15 kJ/mol (29%) too low on average for eight exchanges on dissolved Al and Ga. Against nine etch rates of metals' oxides they are 44 (54%) too low, and order only 8 of 14 clear pairs rightly. In our own tests, three new searches in place of the one, with an earlier and less thorough way of following them up, moved 102 barriers by 4 kJ/mol (6%) on average, 13 of them by over 10, and by at most 26. Converging and vibrating the structures again in a triple-zeta basis on every atom moved 21 smaller cases' barriers by 1.2 kJ/mol (1.4%) on average, and by at most 4. The forces leave out the grid's response. Adding it, on a finer grid, moved 34 structures' free energies by 0.3 kJ/mol on average (0.4% of a typical barrier), and by at most 3.", "separate_reactants": {"about": "The zero of every level is the cluster alone at 1 mol/L, and the etchant together with its waters at 1 mol/L, each in the continuum. That leaves out the coming together of HF and H₃O⁺ from a dilute bath, whose free energy is +21 kJ/mol by ωB97M-V at 1 mol/L, from three waters round each. The cluster's form has OH(Sc) and OH(Sc)(Sc) in place of the named form's O(Sc)(Sc) and OH₂(Sc), since none was found that is clearly lower by ωB97M-V. Its metal has taken up no more water there, so the other levels include any that it then binds.", "cluster": {"centre": "Sc6", "centre's_charge": 1.25, "centre's_neighbours": [{"atoms": "Sc6–O5", "group": "OH(Sc), which leaves", "length_ang": 2.02, "bond_order": 0.55, "charge": -0.83, "hydrogen_bonds_accepted": 0}, {"atoms": "Sc6–O7", "group": "OH", "length_ang": 1.941, "bond_order": 0.75, "charge": -0.84, "hydrogen_bonds_accepted": 1, "angle_from_the_leaving_atom": 102}, {"atoms": "Sc6–Cl8", "group": "Cl", "length_ang": 2.382, "bond_order": 0.82, "charge": -0.51, "hydrogen_bonds_accepted": 0, "angle_from_the_leaving_atom": 112}, {"atoms": "Sc6–Cl9", "group": "Cl", "length_ang": 2.386, "bond_order": 0.81, "charge": -0.51, "hydrogen_bonds_accepted": 0, "angle_from_the_leaving_atom": 110}], "highest_filled_eV": -10.514, "lowest_empty_eV": 0.409}, "etchant_with_its_waters": {"molecules": "HF + H₃O⁺ + 3 H₂O", "highest_filled_eV": -12.274, "imaginary_modes_counted_as_real_per_cm": ["30i"]}}, "mechanism": "binding first: the metal takes a new group, beside its waters or in place of one, and the bond breaks afterwards", "lowest_path_found": [{"point": "the reactants' complex", "molecules": "Sc₂H₁₆O₉Cl₂²⁺ + F⁻", "free_energy_at_25_C_kJ_per_mol": {"ωB97M-V": -181.4, "PBE0-D3(BJ)": -148.5, "r²SCAN-D4": -158.1, "LC-ωPBE-D3(BJ)": -171.6, "ωB97M-V in C-PCM": -213.2}, "energy_without_thermal_terms_by_ωB97M-V_kJ_per_mol": -257.0, "centre": "Sc6", "centre's_charge": 1.2, "centre's_neighbours": [{"atoms": "Sc6–O5", "group": "OH(Sc), which leaves", "length_ang": 2.075, "bond_order": 0.47, "charge": -0.8, "hydrogen_bonds_accepted": 0}, {"atoms": "Sc6–O7", "group": "OH₂", "length_ang": 2.149, "bond_order": 0.38, "charge": -0.73, "hydrogen_bonds_accepted": 0, "angle_from_the_leaving_atom": 83}, {"atoms": "Sc6–Cl8", "group": "Cl", "length_ang": 2.447, "bond_order": 0.74, "charge": -0.54, "hydrogen_bonds_accepted": 0, "angle_from_the_leaving_atom": 168}, {"atoms": "Sc6–Cl9", "group": "Cl", "length_ang": 2.507, "bond_order": 0.62, "charge": -0.54, "hydrogen_bonds_accepted": 1, "angle_from_the_leaving_atom": 92}, {"atoms": "Sc6–O13", "group": "OH₂", "length_ang": 2.141, "bond_order": 0.4, "charge": -0.72, "hydrogen_bonds_accepted": 0, "angle_from_the_leaving_atom": 93}, {"atoms": "Sc6–O14", "group": "OH₂", "length_ang": 2.21, "bond_order": 0.33, "charge": -0.69, "hydrogen_bonds_accepted": 0, "angle_from_the_leaving_atom": 85}]}, {"point": "saddle 1", "what": "Between the two ends of its descents, Sc6–F10 forms.", "unstable_mode_per_cm": "125i", "that_mode_mostly_changes": ["Sc6–F10"], "free_energy_at_25_C_kJ_per_mol": {"ωB97M-V": -155.3, "PBE0-D3(BJ)": -112.8, "r²SCAN-D4": -130.3, "LC-ωPBE-D3(BJ)": -138.2, "ωB97M-V in C-PCM": -188.3}, "energy_without_thermal_terms_by_ωB97M-V_kJ_per_mol": -235.9, "centre": "Sc6", "centre's_charge": 1.2, "centre's_neighbours": [{"atoms": "Sc6–O5", "group": "OH(Sc), which leaves", "length_ang": 2.086, "bond_order": 0.46, "charge": -0.81, "hydrogen_bonds_accepted": 0}, {"atoms": "Sc6–Cl8", "group": "Cl", "length_ang": 2.462, "bond_order": 0.71, "charge": -0.56, "hydrogen_bonds_accepted": 0, "angle_from_the_leaving_atom": 167}, {"atoms": "Sc6–Cl9", "group": "Cl", "length_ang": 2.474, "bond_order": 0.7, "charge": -0.55, "hydrogen_bonds_accepted": 0, "angle_from_the_leaving_atom": 95}, {"atoms": "Sc6–F10", "group": "F", "length_ang": 2.687, "bond_order": 0.12, "charge": -0.67, "hydrogen_bonds_accepted": 3, "angle_from_the_leaving_atom": 80}, {"atoms": "Sc6–O12", "group": "OH₂", "length_ang": 2.265, "bond_order": 0.28, "charge": -0.74, "hydrogen_bonds_accepted": 0, "angle_from_the_leaving_atom": 83}, {"atoms": "Sc6–O13", "group": "OH₂", "length_ang": 2.183, "bond_order": 0.36, "charge": -0.73, "hydrogen_bonds_accepted": 0, "angle_from_the_leaving_atom": 90}, {"atoms": "Sc6–O14", "group": "OH₂", "length_ang": 2.236, "bond_order": 0.32, "charge": -0.69, "hydrogen_bonds_accepted": 0, "angle_from_the_leaving_atom": 90}], "other_imaginary_modes_counted_as_real_per_cm": ["13i"]}, {"point": "intermediate 1", "what": "an intermediate with the bond whole, and a new group other than water on the metal", "molecules": "Sc₂H₁₄O₈Cl₂F⁺ + H₂O", "free_energy_at_25_C_kJ_per_mol": {"ωB97M-V": -207.5, "PBE0-D3(BJ)": -167.9, "r²SCAN-D4": -181.0, "LC-ωPBE-D3(BJ)": -190.8, "ωB97M-V in C-PCM": -240.9}, "energy_without_thermal_terms_by_ωB97M-V_kJ_per_mol": -297.8, "centre": "Sc6", "centre's_charge": 1.2, "centre's_neighbours": [{"atoms": "Sc6–O5", "group": "OH(Sc), which leaves", "length_ang": 2.119, "bond_order": 0.42, "charge": -0.82, "hydrogen_bonds_accepted": 0}, {"atoms": "Sc6–Cl8", "group": "Cl", "length_ang": 2.466, "bond_order": 0.71, "charge": -0.56, "hydrogen_bonds_accepted": 0, "angle_from_the_leaving_atom": 165}, {"atoms": "Sc6–Cl9", "group": "Cl", "length_ang": 2.506, "bond_order": 0.62, "charge": -0.56, "hydrogen_bonds_accepted": 1, "angle_from_the_leaving_atom": 87}, {"atoms": "Sc6–F10", "group": "F", "length_ang": 1.956, "bond_order": 0.58, "charge": -0.58, "hydrogen_bonds_accepted": 1, "angle_from_the_leaving_atom": 96}, {"atoms": "Sc6–O12", "group": "OH₂", "length_ang": 2.237, "bond_order": 0.3, "charge": -0.71, "hydrogen_bonds_accepted": 0, "angle_from_the_leaving_atom": 82}, {"atoms": "Sc6–O13", "group": "OH₂", "length_ang": 2.2, "bond_order": 0.32, "charge": -0.73, "hydrogen_bonds_accepted": 0, "angle_from_the_leaving_atom": 84}]}, {"point": "saddle 2", "what": "Between the two ends of its descents, Sc6–O5 breaks.", "unstable_mode_per_cm": "97i", "that_mode_mostly_changes": ["O5–Sc6"], "free_energy_at_25_C_kJ_per_mol": {"ωB97M-V": -163.1, "PBE0-D3(BJ)": -121.9, "r²SCAN-D4": -139.2, "LC-ωPBE-D3(BJ)": -146.0, "ωB97M-V in C-PCM": -205.2}, "energy_without_thermal_terms_by_ωB97M-V_kJ_per_mol": -243.6, "centre": "Sc6", "centre's_charge": 1.22, "centre's_neighbours": [{"atoms": "Sc6–O5", "group": "OH(Sc), which leaves", "length_ang": 2.922, "bond_order": 0.1, "charge": -0.83, "hydrogen_bonds_accepted": 1}, {"atoms": "Sc6–Cl8", "group": "Cl", "length_ang": 2.476, "bond_order": 0.66, "charge": -0.59, "hydrogen_bonds_accepted": 0, "angle_from_the_leaving_atom": 81}, {"atoms": "Sc6–Cl9", "group": "Cl", "length_ang": 2.487, "bond_order": 0.7, "charge": -0.56, "hydrogen_bonds_accepted": 0, "angle_from_the_leaving_atom": 151}, {"atoms": "Sc6–F10", "group": "F", "length_ang": 1.972, "bond_order": 0.53, "charge": -0.59, "hydrogen_bonds_accepted": 1, "angle_from_the_leaving_atom": 84}, {"atoms": "Sc6–O12", "group": "OH₂", "length_ang": 2.237, "bond_order": 0.32, "charge": -0.7, "hydrogen_bonds_accepted": 0, "angle_from_the_leaving_atom": 130}, {"atoms": "Sc6–O13", "group": "OH₂", "length_ang": 2.253, "bond_order": 0.29, "charge": -0.75, "hydrogen_bonds_accepted": 0, "angle_from_the_leaving_atom": 57}, {"atoms": "Sc6–O14", "group": "OH₂", "length_ang": 2.172, "bond_order": 0.37, "charge": -0.72, "hydrogen_bonds_accepted": 0, "angle_from_the_leaving_atom": 70}]}, {"point": "the products' complex", "molecules": "ScH₁₀O₆⁺ + ScH₆O₃Cl₂F", "free_energy_at_25_C_kJ_per_mol": {"ωB97M-V": -198.0, "PBE0-D3(BJ)": -160.1, "r²SCAN-D4": -174.6, "LC-ωPBE-D3(BJ)": -182.8, "ωB97M-V in C-PCM": -241.5}, "energy_without_thermal_terms_by_ωB97M-V_kJ_per_mol": -268.6, "centre": "Sc6", "centre's_charge": 1.19, "centre's_neighbours": [{"atoms": "Sc6–O5", "group": "OH(Sc), which leaves", "length_ang": 4.164, "bond_order": 0, "charge": -0.84, "hydrogen_bonds_accepted": 1}, {"atoms": "Sc6–O7", "group": "OH₂", "length_ang": 2.243, "bond_order": 0.29, "charge": -0.71, "hydrogen_bonds_accepted": 0}, {"atoms": "Sc6–Cl8", "group": "Cl", "length_ang": 2.455, "bond_order": 0.72, "charge": -0.56, "hydrogen_bonds_accepted": 0}, {"atoms": "Sc6–Cl9", "group": "Cl", "length_ang": 2.464, "bond_order": 0.7, "charge": -0.57, "hydrogen_bonds_accepted": 0}, {"atoms": "Sc6–F10", "group": "F", "length_ang": 1.955, "bond_order": 0.58, "charge": -0.57, "hydrogen_bonds_accepted": 1}, {"atoms": "Sc6–O12", "group": "OH₂", "length_ang": 2.177, "bond_order": 0.34, "charge": -0.74, "hydrogen_bonds_accepted": 0}, {"atoms": "Sc6–O13", "group": "OH₂", "length_ang": 2.16, "bond_order": 0.36, "charge": -0.73, "hydrogen_bonds_accepted": 0}]}], "barrier": {"at_25_C_kJ_per_mol": {"ωB97M-V": 44.4, "PBE0-D3(BJ)": 46.0, "r²SCAN-D4": 41.8, "LC-ωPBE-D3(BJ)": 44.8, "ωB97M-V in C-PCM": 35.7}, "range_over_the_methods_kJ_per_mol": 10.3, "that_range_as_percent_of_ωB97M-V's_barrier": 23, "by_ωB97M-V_it_runs": "from intermediate 1 to saddle 2", "its_parts_by_ωB97M-V_kJ_per_mol": {"energy_in_a_vacuum": 56.0, "the_continuum": -1.7, "zero_point_energy": -8.6, "thermal_enthalpy": 0.6, "minus_T_times_entropy": -1.9}, "the_same_rise_by_the_structures'_B3LYP-D4_kJ_per_mol": 48.7}, "rates": [{"celsius": 25, "barrier_by_ωB97M-V_kJ_per_mol": 44.4, "log10_of_the_rate_per_second_with_1_mol_per_L_of_etchant_with_its_parts_together": {"ωB97M-V": 5.0, "PBE0-D3(BJ)": 4.7, "r²SCAN-D4": 5.5, "LC-ωPBE-D3(BJ)": 4.9, "ωB97M-V in C-PCM": 6.5}}, {"celsius": 80, "barrier_by_ωB97M-V_kJ_per_mol": 44.3, "log10_of_the_rate_per_second_with_1_mol_per_L_of_etchant_with_its_parts_together": {"ωB97M-V": 6.3, "PBE0-D3(BJ)": 6.1, "r²SCAN-D4": 6.7, "LC-ωPBE-D3(BJ)": 6.3, "ωB97M-V in C-PCM": 7.6}}], "another_path": {"mechanism": "binding first: the metal takes a new group, beside its waters or in place of one, and the bond breaks afterwards", "points": ["the reactants' complex", "saddle 1", "intermediate 1", {"point": "saddle 3", "what": "Between the two ends of its descents, H19 moves from O14 to O5 and H24 moves from O4 to O14.", "unstable_mode_per_cm": "768i", "that_mode_mostly_changes": ["O5–H19", "O14–H19"], "free_energy_at_25_C_kJ_per_mol": {"ωB97M-V": -156.2, "PBE0-D3(BJ)": -127.4, "r²SCAN-D4": -145.5, "LC-ωPBE-D3(BJ)": -145.8, "ωB97M-V in C-PCM": -178.5}, "energy_without_thermal_terms_by_ωB97M-V_kJ_per_mol": -237.6, "centre": "Sc6", "centre's_charge": 1.19, "centre's_neighbours": [{"atoms": "Sc6–O5", "group": "OH(Sc), which leaves", "length_ang": 2.228, "bond_order": 0.3, "charge": -0.76, "hydrogen_bonds_accepted": 1}, {"atoms": "Sc6–Cl8", "group": "Cl", "length_ang": 2.443, "bond_order": 0.75, "charge": -0.54, "hydrogen_bonds_accepted": 0, "angle_from_the_leaving_atom": 170}, {"atoms": "Sc6–Cl9", "group": "Cl", "length_ang": 2.466, "bond_order": 0.69, "charge": -0.56, "hydrogen_bonds_accepted": 0, "angle_from_the_leaving_atom": 85}, {"atoms": "Sc6–F10", "group": "F", "length_ang": 1.951, "bond_order": 0.59, "charge": -0.58, "hydrogen_bonds_accepted": 1, "angle_from_the_leaving_atom": 91}, {"atoms": "Sc6–O12", "group": "OH₂", "length_ang": 2.244, "bond_order": 0.29, "charge": -0.71, "hydrogen_bonds_accepted": 0, "angle_from_the_leaving_atom": 84}, {"atoms": "Sc6–O13", "group": "OH₂", "length_ang": 2.176, "bond_order": 0.34, "charge": -0.73, "hydrogen_bonds_accepted": 0, "angle_from_the_leaving_atom": 84}], "other_changing_bonds": [{"atoms": "O4–H24", "length_ang": 1.412, "bond_order": 0.26}, {"atoms": "O5–H19", "length_ang": 1.261, "bond_order": 0.36}, {"atoms": "O14–H19", "length_ang": 1.168, "bond_order": 0.46}, {"atoms": "O14–H24", "length_ang": 1.077, "bond_order": 0.57}]}, {"point": "intermediate 2", "what": "an intermediate with the bond whole, and a new group other than water on the metal", "molecules": "Sc₂H₁₄O₈Cl₂F⁺ + H₂O", "free_energy_at_25_C_kJ_per_mol": {"ωB97M-V": -166.5, "PBE0-D3(BJ)": -135.0, "r²SCAN-D4": -147.3, "LC-ωPBE-D3(BJ)": -154.6, "ωB97M-V in C-PCM": -189.2}, "energy_without_thermal_terms_by_ωB97M-V_kJ_per_mol": -255.3, "centre": "Sc6", "centre's_charge": 1.21, "centre's_neighbours": [{"atoms": "Sc6–O5", "group": "OH₂(Sc), which leaves", "length_ang": 2.401, "bond_order": 0.19, "charge": -0.68, "hydrogen_bonds_accepted": 0}, {"atoms": "Sc6–O3", "group": "OH₂", "length_ang": 2.165, "bond_order": 0.36, "charge": -0.73, "hydrogen_bonds_accepted": 0, "angle_from_the_leaving_atom": 82}, {"atoms": "Sc6–Cl8", "group": "Cl", "length_ang": 2.462, "bond_order": 0.69, "charge": -0.56, "hydrogen_bonds_accepted": 0, "angle_from_the_leaving_atom": 81}, {"atoms": "Sc6–Cl9", "group": "Cl", "length_ang": 2.493, "bond_order": 0.65, "charge": -0.56, "hydrogen_bonds_accepted": 1, "angle_from_the_leaving_atom": 89}, {"atoms": "Sc6–F10", "group": "F", "length_ang": 1.899, "bond_order": 0.72, "charge": -0.58, "hydrogen_bonds_accepted": 0, "angle_from_the_leaving_atom": 174}, {"atoms": "Sc6–O13", "group": "OH₂", "length_ang": 2.171, "bond_order": 0.35, "charge": -0.73, "hydrogen_bonds_accepted": 0, "angle_from_the_leaving_atom": 83}]}, {"point": "saddle 4", "what": "Between the two ends of its descents, Sc6–O5 breaks.", "unstable_mode_per_cm": "100i", "that_mode_mostly_changes": ["O5–Sc6"], "free_energy_at_25_C_kJ_per_mol": {"ωB97M-V": -149.7, "PBE0-D3(BJ)": -118.2, "r²SCAN-D4": -130.4, "LC-ωPBE-D3(BJ)": -137.2, "ωB97M-V in C-PCM": -179.1}, "energy_without_thermal_terms_by_ωB97M-V_kJ_per_mol": -232.2, "centre": "Sc6", "centre's_charge": 1.2, "centre's_neighbours": [{"atoms": "Sc6–O5", "group": "OH₂(Sc), which leaves", "length_ang": 3.057, "bond_order": 0.05, "charge": -0.69, "hydrogen_bonds_accepted": 0}, {"atoms": "Sc6–Cl8", "group": "Cl", "length_ang": 2.513, "bond_order": 0.59, "charge": -0.58, "hydrogen_bonds_accepted": 1, "angle_from_the_leaving_atom": 67}, {"atoms": "Sc6–Cl9", "group": "Cl", "length_ang": 2.397, "bond_order": 0.83, "charge": -0.5, "hydrogen_bonds_accepted": 0, "angle_from_the_leaving_atom": 172}, {"atoms": "Sc6–F10", "group": "F", "length_ang": 1.963, "bond_order": 0.56, "charge": -0.58, "hydrogen_bonds_accepted": 1, "angle_from_the_leaving_atom": 85}, {"atoms": "Sc6–O12", "group": "OH₂", "length_ang": 2.218, "bond_order": 0.31, "charge": -0.73, "hydrogen_bonds_accepted": 0, "angle_from_the_leaving_atom": 81}, {"atoms": "Sc6–O13", "group": "OH", "length_ang": 1.993, "bond_order": 0.64, "charge": -0.86, "hydrogen_bonds_accepted": 1, "angle_from_the_leaving_atom": 77}]}, "the products' complex"], "barrier_at_25_C_kJ_per_mol": {"ωB97M-V": 57.8, "PBE0-D3(BJ)": 49.7, "r²SCAN-D4": 50.7, "LC-ωPBE-D3(BJ)": 53.6, "ωB97M-V in C-PCM": 62.4}}, "ways_into_side_wells": [{"from": "the reactants' complex", "to": "an intermediate with the bond whole, and a new group other than water on the metal", "point": "saddle 5", "what": "Between the two ends of its descents, Sc6–F10 forms.", "unstable_mode_per_cm": "114i", "that_mode_mostly_changes": ["Sc6–F10"], "free_energy_at_25_C_kJ_per_mol": {"ωB97M-V": -128.6, "PBE0-D3(BJ)": -101.8, "r²SCAN-D4": -117.0, "LC-ωPBE-D3(BJ)": -115.7, "ωB97M-V in C-PCM": -157.8}, "energy_without_thermal_terms_by_ωB97M-V_kJ_per_mol": -221.6, "centre": "Sc6", "centre's_charge": 1.16, "centre's_neighbours": [{"atoms": "Sc6–O5", "group": "O(Sc), which leaves", "length_ang": 1.892, "bond_order": 0.9, "charge": -0.83, "hydrogen_bonds_accepted": 0}, {"atoms": "Sc6–Cl8", "group": "Cl", "length_ang": 2.411, "bond_order": 0.8, "charge": -0.52, "hydrogen_bonds_accepted": 0, "angle_from_the_leaving_atom": 109}, {"atoms": "Sc6–Cl9", "group": "Cl", "length_ang": 2.509, "bond_order": 0.61, "charge": -0.55, "hydrogen_bonds_accepted": 1, "angle_from_the_leaving_atom": 95}, {"atoms": "Sc6–F10", "group": "F", "length_ang": 2.915, "bond_order": 0.08, "charge": -0.65, "hydrogen_bonds_accepted": 3, "angle_from_the_leaving_atom": 82}, {"atoms": "Sc6–O12", "group": "OH₂", "length_ang": 2.208, "bond_order": 0.32, "charge": -0.72, "hydrogen_bonds_accepted": 0, "angle_from_the_leaving_atom": 89}, {"atoms": "Sc6–O13", "group": "OH₂", "length_ang": 2.228, "bond_order": 0.29, "charge": -0.75, "hydrogen_bonds_accepted": 0, "angle_from_the_leaving_atom": 139}]}], "net_reaction": {"about": "That bond's reaction with the neutral reagent, between separate molecules in the continuum with no explicit water, each at 1 mol/L but for water, which is pure. The form of [OH][Sc]([OH])(<-[OH2])[O][Sc](<-[OH2])([Cl])[Cl] that is used has OH(Sc) and OH(Sc)(Sc) in place of the named form's O(Sc)(Sc) and OH₂(Sc), since none was found that is clearly lower by ωB97M-V. Against eight measured equilibria, ωB97M-V's net reactions are 28 kJ/mol (109%) too favourable for the four in which HF replaces a borate's OH, and 6 (47%) off on average for the rest. Against the NBS tables (Wagman et al., J. Phys. Chem. Ref. Data 11, Suppl. 2, 1982), ωB97M-V in SMD hydrates a lone HF 14 kJ/mol (43%) too weakly, and a water 4 kJ/mol (16%) too strongly, which by itself makes the side with HF too high.", "smiles": "F + [OH][Sc]([OH])(<-[OH2])[O][Sc](<-[OH2])([Cl])[Cl] >> [OH2]->[Sc]([F])([Cl])[Cl] + [OH][Sc]([OH])([OH])<-[OH2]", "free_energy_at_25_C_kJ_per_mol": {"ωB97M-V": -19.4, "PBE0-D3(BJ)": -13.2, "r²SCAN-D4": -19.2, "LC-ωPBE-D3(BJ)": -18.1, "CCSD(T)": -15.2, "ωB97M-V in C-PCM": -9.8}, "energy_without_thermal_terms_by_ωB97M-V_kJ_per_mol": -0.3}, "other_saddles_or_held_points": {"about": "These are the structures' own B3LYP-D4 energies, with no thermal terms, above the reactants' complex. None is on the paths above.", "list": [{"between": ["intermediate 1", "an intermediate with the bond whole, and a new group other than water on the metal"], "is_a_saddle": true, "energy_kJ_per_mol": 17.5, "changing_bonds_ang": ["O–H 1.03", "O–H 1.15", "O–H 1.56", "O–H 1.30"]}]}, "starts_in_the_search": 11368, "series": ["MCl₂(H₂O)–OM(OH)₂(H₂O), in which what changes is the element M", "ScCl₂(H₂O)–OSc(OH)₂(H₂O) with each etchant"], "structures_ang": {"the separate cluster": ["O -2.314 0.552 -1.562", "Sc -1.443 -0.101 0.030", "O -0.440 1.505 1.011", "O -2.602 -1.043 1.239", "O 0.221 -1.228 -0.477", "Sc 2.144 -0.609 -0.476", "O 2.006 1.182 0.260", "Cl 3.075 -0.591 -2.668", "Cl 3.469 -2.011 0.927", "H -3.258 0.602 -1.764", "H 0.554 1.505 0.791", "H 0.056 -2.152 -0.730", "H -3.563 -1.149 1.247", "H -0.527 1.613 1.972", "H 2.623 1.925 0.199"], "the reactants' complex": ["O 0.952 0.217 -2.418", "Sc -0.126 1.236 -0.800", "O 1.722 2.497 -0.608", "O -1.835 0.327 -1.240", "O 0.686 -0.196 0.436", "Sc 0.286 -2.221 0.642", "O -0.758 -1.579 2.408", "Cl -0.084 -4.531 1.363", "Cl 1.466 -2.763 -1.502", "F -1.502 0.755 2.740", "O -0.830 2.251 0.932", "O -0.663 2.899 -2.128", "O -1.553 -2.068 -0.442", "O 2.190 -2.294 1.762", "H 1.155 -0.732 -2.240", "H 2.558 2.160 -0.969", "H 1.250 0.175 1.132", "H -1.747 -1.118 -0.796", "H -2.702 0.699 -1.023", "H -1.079 -0.609 2.550", "H -1.744 -2.686 -1.165", "H -1.139 1.640 1.721", "H -1.341 -2.167 2.909", "H -1.459 2.984 0.853", "H -0.200 3.752 -2.136", "H -1.569 3.063 -2.436", "H 0.612 0.261 -3.327", "H 2.602 -3.138 2.007", "H 2.915 -1.695 1.519", "H 1.938 2.884 0.256"], "saddle 1": ["O -0.235 -0.338 -2.396", "Sc 0.042 1.118 -1.113", "O 2.101 1.358 -1.862", "O -1.928 1.157 -0.268", "O 0.568 -0.035 0.506", "Sc 0.107 -1.992 1.060", "O -0.707 2.652 -2.518", "Cl -0.890 -4.051 1.970", "Cl 1.946 -3.019 -0.237", "F -2.366 -0.940 1.011", "O 0.631 2.970 0.005", "O -0.736 -0.961 2.892", "O -1.036 -2.235 -0.784", "O 1.762 -1.964 2.562", "H 0.955 0.470 1.239", "H 2.605 0.568 -2.116", "H -0.721 -1.607 -1.508", "H -2.697 1.416 -0.799", "H -2.178 0.323 0.267", "H -0.423 3.579 -2.474", "H -1.891 -1.862 -0.479", "H 1.436 2.962 0.547", "H -0.841 2.446 -3.457", "H -0.048 3.408 0.544", "H -0.917 -1.521 3.663", "H -1.610 -0.797 2.447", "H 0.243 -0.554 -3.209", "H 1.578 -1.950 3.515", "H 2.517 -2.560 2.430", "H 2.733 1.961 -1.437"], "intermediate 1": ["O 0.630 2.516 -0.300", "Sc 0.030 0.556 -1.195", "O -1.916 0.883 -0.250", "O -0.407 -1.184 -1.997", "O 0.714 -0.300 0.538", "Sc -0.253 -1.760 1.729", "O 1.935 0.770 -2.243", "Cl -0.805 -3.726 3.112", "Cl -0.178 -0.112 3.616", "F -2.079 -1.298 1.200", "O -0.815 1.775 -2.853", "O 1.858 -2.429 2.048", "O -0.242 -2.962 -0.114", "O -1.031 2.435 1.839", "H 0.565 3.323 -0.835", "H -1.826 1.554 0.468", "H 1.327 0.255 1.044", "H -0.888 -1.392 -2.809", "H -0.309 -2.356 -0.927", "H 2.390 -0.007 -2.608", "H 0.531 -3.530 -0.254", "H -1.780 1.860 -2.924", "H 2.625 1.373 -1.922", "H -0.487 1.651 -3.759", "H 2.543 -2.190 1.403", "H 2.080 -3.313 2.378", "H 0.127 2.687 0.536", "H -1.413 3.146 2.377", "H -0.777 1.724 2.466", "H -2.149 0.051 0.238"], "saddle 2": ["O -2.348 -1.442 1.578", "Sc -1.279 0.428 0.969", "O -1.734 -0.089 -1.087", "O -0.505 2.193 0.531", "O 0.459 -0.550 0.906", "Sc 2.177 -0.177 -1.428", "O -1.279 0.855 3.123", "Cl 3.902 -0.743 0.255", "Cl 3.588 1.249 -2.898", "F 0.472 0.051 -2.393", "O -3.395 1.190 1.004", "O 2.935 -1.660 -2.922", "O 1.252 -2.154 -0.869", "O 1.815 1.734 -0.461", "H -1.869 -2.159 2.023", "H -2.191 -0.925 -1.268", "H 1.115 -0.470 1.614", "H -0.966 3.021 0.338", "H 1.870 -2.838 -0.569", "H -0.679 1.523 3.492", "H 0.822 -1.769 -0.040", "H -3.751 1.609 0.203", "H -1.337 0.140 3.777", "H -3.682 1.748 1.746", "H 2.398 -2.438 -3.145", "H 3.315 -1.331 -3.752", "H -3.236 -1.420 1.969", "H 2.162 2.506 -0.932", "H 0.896 1.985 -0.091", "H -0.925 -0.065 -1.674"], "the products' complex": ["O -0.706 1.985 -3.059", "Sc 0.396 0.724 -1.549", "O -0.642 1.948 -0.088", "O -1.010 -0.670 -1.503", "O 1.648 -0.140 -0.279", "Sc -1.230 -0.994 2.608", "O -0.357 -2.944 3.290", "Cl -3.398 -1.950 3.252", "Cl -0.730 0.101 4.758", "F -1.925 0.589 1.695", "O 1.360 -0.046 -3.381", "O 0.848 -0.566 2.121", "O -1.213 -1.977 0.686", "O 1.827 2.431 -1.772", "H -1.559 2.372 -2.803", "H -0.151 2.662 0.350", "H 1.180 -0.402 1.165", "H -1.860 -0.607 -1.962", "H -1.142 -1.468 -0.202", "H 0.594 -2.977 3.483", "H -0.731 -2.811 0.581", "H 2.248 0.266 -3.622", "H -0.793 -3.466 3.983", "H 1.353 -1.002 -3.548", "H 2.613 -0.124 -0.333", "H 1.331 0.042 2.699", "H -0.826 1.642 -3.959", "H 2.465 2.642 -1.071", "H 1.558 3.277 -2.163", "H -1.148 1.464 0.622"], "saddle 3": ["O -1.080 1.481 1.812", "Sc 0.819 0.741 0.926", "O 1.965 2.183 2.116", "O 2.407 -0.321 0.228", "O -0.470 -0.835 0.052", "Sc -2.220 -0.448 -1.272", "O 0.872 -0.449 2.809", "Cl -3.927 -0.238 -3.008", "Cl -3.319 -2.210 0.058", "F -2.782 1.041 -0.142", "O 0.639 2.077 -0.522", "O -1.247 -1.950 -2.626", "O -0.886 0.956 -2.265", "O 1.280 -2.085 -1.043", "H -1.819 1.373 1.158", "H 2.482 2.885 1.688", "H -0.252 1.448 -1.635", "H 3.188 0.125 -0.131", "H 0.354 -1.593 -0.530", "H 0.382 -0.192 3.606", "H -0.355 0.627 -3.005", "H 0.349 2.990 -0.381", "H 1.707 -0.837 3.114", "H 1.962 -1.402 -0.565", "H -1.418 -1.921 -3.581", "H -0.294 -2.118 -2.520", "H -1.400 1.111 2.650", "H -0.828 -1.374 0.778", "H 1.422 -2.969 -0.667", "H 2.468 1.904 2.899"], "intermediate 2": ["O 2.355 -0.916 1.490", "Sc 0.160 -0.869 1.085", "O -1.377 2.383 1.020", "O 0.129 -2.604 2.410", "O 0.613 0.720 -0.486", "Sc -1.012 2.373 -1.114", "O -0.042 0.630 2.366", "Cl 0.946 3.842 -0.851", "Cl -0.627 1.796 -3.508", "F -2.348 3.690 -1.410", "O -1.749 -1.116 0.630", "O 0.830 -2.292 -0.520", "O -2.375 0.683 -1.092", "O 1.323 -0.595 -2.648", "H 2.815 -0.137 1.842", "H -2.301 2.365 1.314", "H -2.144 -1.963 0.380", "H 0.868 -2.766 3.020", "H 2.225 -0.476 -2.986", "H 1.346 1.273 -0.154", "H 0.692 1.046 2.841", "H -2.176 -0.059 -0.415", "H -2.551 0.247 -1.939", "H -0.683 -2.836 2.890", "H 0.983 -1.896 -1.407", "H 0.276 -3.076 -0.661", "H 2.970 -1.344 0.874", "H 0.976 0.281 -1.317", "H 0.740 -0.109 -3.265", "H -0.863 1.727 1.611"], "saddle 4": ["O 1.868 -0.587 1.722", "Sc 0.782 -1.631 0.175", "O 2.305 -2.392 -0.654", "O 0.508 -3.412 1.427", "O 0.631 0.256 -0.850", "Sc -0.097 2.668 0.881", "O -1.038 -1.021 1.203", "Cl 2.052 2.997 -0.378", "Cl -0.564 4.743 1.988", "F 0.856 1.713 2.307", "O -0.626 -2.388 -1.329", "O -1.105 3.269 -1.000", "O -1.661 1.453 1.101", "O -1.371 1.001 -2.470", "H 2.832 -0.509 1.644", "H 3.018 -2.990 -0.902", "H -2.452 1.579 0.557", "H 0.014 -3.400 2.262", "H 1.522 0.308 1.997", "H -1.322 -0.034 1.184", "H 1.242 -4.037 1.546", "H -1.567 -2.506 -1.125", "H -1.315 -1.389 2.055", "H -0.382 -3.090 -1.954", "H -1.267 2.510 -1.617", "H -0.708 3.974 -1.536", "H -0.081 0.472 -1.510", "H -2.199 0.509 -2.344", "H -1.224 1.021 -3.430", "H 1.349 0.912 -0.952"], "saddle 5": ["O 1.650 -0.810 -2.305", "Sc 1.002 0.737 -0.876", "O 3.070 1.384 -0.569", "O -1.009 0.413 -1.596", "O 0.963 -0.572 0.480", "Sc 0.118 -2.146 1.105", "O 1.133 2.210 -2.577", "Cl 1.730 -3.496 2.284", "Cl 0.194 -3.342 -1.099", "F -2.281 -0.739 0.230", "O 0.232 2.291 0.444", "O -0.455 -1.078 2.951", "O -1.940 -2.969 1.332", "O -1.638 1.098 1.916", "H 1.266 -1.687 -2.067", "H 3.504 1.230 0.285", "H -2.179 -3.766 0.833", "H -1.588 -0.059 -0.909", "H -1.524 1.157 -1.945", "H 0.351 2.507 -3.070", "H -2.401 -2.200 0.892", "H -0.505 1.961 1.036", "H 1.769 2.942 -2.605", "H -0.065 3.133 0.064", "H -1.015 -1.535 3.597", "H -0.897 -0.208 2.758", "H 1.500 -0.692 -3.257", "H -2.025 0.451 1.258", "H -2.383 1.565 2.325", "H 3.423 2.220 -0.914"]}, "run_times": ["search by a learned potential (OrbMol-v2) plus a model of solvation (30 atoms): 640 s on 32 vCPUs (AMD EPYC).", "convergence of saddles, with the descents to their ends, by B3LYP-D4 in C-PCM water, in PySCF, 8 runs (30 atoms): 963 to 2,010 s each on 16 vCPUs (AMD EPYC, Intel Xeon).", "relaxation of the lowest candidates by B3LYP-D4 in C-PCM water, in PySCF, 7 runs (30 atoms): 196 to 1,196 s each on 16 vCPUs (AMD EPYC, Intel Xeon).", "search by a learned potential (OrbMol-v2) plus a model of solvation, 7 runs (15 to 30 atoms): 83 to 2,194 s each on 16 vCPUs (AMD EPYC, Intel Xeon).", "vibrations by B3LYP-D4 in C-PCM water, in PySCF, 12 runs (30 atoms): 950 to 2,047 s each on 32 vCPUs (AMD EPYC, Intel Xeon).", "def2-TZVPD single points in PySCF, in four functionals in SMD water, and in ωB97M-V also in C-PCM and a vacuum, 14 runs (30 atoms): 920 to 1,762 s each on 8 vCPUs (AMD EPYC, Intel Xeon).", "relaxation of the lowest candidates by B3LYP-D4 in C-PCM water, in PySCF, 2 runs (15 atoms): 327 to 522 s each on 8 vCPUs (AMD EPYC, Intel Xeon).", "vibrations by B3LYP-D4 in C-PCM water, in PySCF, 2 runs (15 atoms): 356 to 399 s each on 16 vCPUs (Intel Xeon).", "def2-TZVPD single points in PySCF, in four functionals in SMD water, and in ωB97M-V also in C-PCM and a vacuum, 6 runs (2 to 15 atoms): 11 to 626 s each on 4 vCPUs (AMD EPYC, Intel Xeon).", "relaxation of the lowest candidates by B3LYP-D4 in C-PCM water, in PySCF, 8 runs (2 to 15 atoms): 12 to 165 s each on 4 vCPUs (AMD EPYC, Intel Xeon).", "vibrations by B3LYP-D4 in C-PCM water, in PySCF, 4 runs (2 to 15 atoms): 7 to 311 s each on 4 vCPUs (AMD EPYC).", "search by a learned potential (OrbMol-v2) plus a model of solvation, 3 runs (2 to 10 atoms): 11 to 258 s each on 4 vCPUs (AMD EPYC, Intel Xeon)."]}